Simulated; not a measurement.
{"formula": "In2GeSe", "space_group": "I-42d", "property": "point defect", "of": {"defect": "Tb on In's site"}, "method": {"name": "r²SCAN+rVV10 supercell at one k-point, searched from several starting structures in PBEsol, corrected for its size, and set against HSE06's band edges, with the 4f electrons of Tb held in the core, as many as Tb³⁺ has", "program": "VASP 6.6.1, with our DFT code for the band edges and the permittivity, and pydefect 0.10.1 for the correction", "known_error": "This sort of defect wasn't checked systematically, but donors' levels deeper than 0.1 eV were 0.4 eV from measured ones on average, and anion vacancies' 0.6 eV; any level at which the 4f shell of Tb gains or loses an electron is missing, and so is any charge that needs one; formation energies were 0.5 eV off for Schottky and Frenkel pairs, nearly all in halides, and a like calculation of neutral oxygen vacancies was 0.8 eV off."}, "caution": "Some of these results are doubtful; see the notes after them.", "structure": {"cell": {"a": 6.122, "c": 12.458}, "sites": [["In", "8d", 0.2283, 0.25, 0.125], ["Ge", "4a", 0, 0, 0], ["Se", "4b", 0, 0, 0.5]], "relaxed_in": "r²SCAN+rVV10", "starting_structure": "a calculated one from the Alexandria database"}, "values": {"host_band_gap_eV": 0.49, "stable_charges": [2, 0], "further_charges_may_be_stable": true, "transition_levels": [{"charges": "+2/0", "above_valence_band_eV": 0.02, "below_conduction_band_eV": 0.47}], "formation_energy_with_fermi_level_at_valence_band_top_eV": {"+2": 2.22, "0": 2.26}, "formation_energy_with_fermi_level_in_mid_gap_eV": 2.26, "growth_for_these_energies": {"favours_the_defect": "most", "chemical_potentials_from_elements_at_0_K_eV": {"Tb": -3.57, "In": 0.0}, "in_equilibrium_with": ["the phases into which the crystal would decompose, in its place", "elemental In", "solid InSe from the Materials Project", "solid Tb₂Se₃ from the Materials Project"]}}, "ground_state": {"method": "r²SCAN+rVV10", "program": "our DFT code", "energy_above_hull_meV_per_atom": 15, "magnetic_order": "none"}, "notes_on_the_results": {"notes": ["Charges from +2 to −2 were calculated, in a supercell of 48 atoms whose images lie 11.5 Å apart. There, at one mean-value k-point, away from Γ, VASP relaxed 18 defect structures with PBEsol, and then, with r²SCAN+rVV10, the best at each charge that the defect held. A relaxation stops, often at its first step in the second functional, once it is predicted to gain under 4 meV more in the first or 8 meV in the second, and that gain is counted. One that runs out of steps may have up to 50 meV left. The size correction (after Kumagai and Oba) uses a static permittivity of 15.5 to 17.1 by axis, from our DFT code's perturbation theory with r²SCAN. That functional gives this crystal a direct gap of only 0.24 eV, so the permittivity is a rough one, from a coarse k-mesh that avoids the points of high symmetry.", "Aligned by the mean electrostatic potential, HSE06's valence-band top lies 0.12 eV below r²SCAN+rVV10's, and its conduction-band bottom 0.15 eV above r²SCAN+rVV10's, whose gap is 0.21 eV with the supercell's settings. Unless it is said below, a deep level stays put while those edges move, so its depth changes by that edge's shift.", "The level (+2/0) takes more than one electron at once, and there the charge +1 lies at most 0.02 eV higher (which is what a free hole adds to the charge of 0), so the size of any negative U isn't known.", "At a charge of 0, it has 2 Se at 2.77 Å and 2 Ge at 2.82 Å, where In had 2 Ge at 2.59 Å and 2 Se at 2.74 Å, and lies 0.7 Å off the site. At a charge of +2, it has 2 Se at 2.76 to 2.82 Å and 2 Ge at 2.85 to 3.06 Å, where In had 2 Ge at 2.59 Å and 2 Se at 2.74 Å, and lies 0.8 Å off the site, and one Ge atom has moved 1.0 Å away from the defect's site, and two Ge have formed a bond of 2.72 Å.", "These energies put the crystal 15 meV per atom above its competing phases of other formulas, which is within the functional's error, so it is taken as level with them, which narrows the chemical potentials' range or fixes them.", "At a charge of −2 at least one starting structure didn't settle, or rearranged the whole cell, and is left out. The 4f electrons of Tb are held in the core, so any band edge, level or trapping that they would bring is left out. That near the valence-band top, and at so high a charge, (+2/0) may not lie in the gap at all, given the error of the correction for the cell's size.", "With the Fermi level at the valence-band top, the formation energy is 4.14 eV at a charge of −1 and 6.12 eV at −2. By these runs those charges are never stable, and in a larger cell the defect may not keep them.", "The level (+2/0) lies inside r²SCAN's own valence band, and would leave the gap if it moved with that edge to HSE06's. An electron that might trap itself beside it wasn't sought. This Tb has no valence electron left to give once the defect's charge is 0, so at +2 the further holes are on the host's atoms. Only the nearest neighbours are listed, so longer bonds may be left out.", "The remaining notes are on the crystal's structure and ground state.", "In r²SCAN+rVV10, a gap as narrow as this crystal's is often half the real one, or less."]}, "run_times": {"this_property": ["Our DFT code, r²SCAN single point, 2 runs (8 atoms): 6 s (36 k-points) and 12 s (200 k-points) on 4 vCPUs (AMD EPYC).", "Our DFT code, r²SCAN single point with band energies, 4 runs (8 atoms): from 7 s (75 k-points, bands at 4 k-points) to 19 s (5×5×5 k-mesh, bands at 70 k-points) on 4 vCPUs, summing to 47 s.", "Our DFT code, HSE06 single point with band energies, 2 runs (8 atoms, 75 k-points): 56 s (bands at 1 k-point) and 68 s (bands at 3 k-points) on 16 vCPUs (AMD EPYC).", "Our DFT code, r²SCAN DFPT permittivity and Born charges with their ground state (8 atoms, 32 k-points): 7.5 min on 4 vCPUs (Intel Xeon 6975P-C).", "Our DFT code, r²SCAN DFPT Γ-point phonons with their ground state (8 atoms, 32 k-points): 12 min on 4 vCPUs (Intel Xeon 6975P-C).", "pydefect, finite-size charge corrections, 17 runs: 2 to 3 s each on 4 vCPUs, summing to 40 s.", "Its runs, timed or not, include those on the perfect crystal, and any on an element, but not those behind its hull of competing phases."]}}